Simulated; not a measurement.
{"formula": "BaMg3(CO3)4", "space_group": "R32", "property": "point defect", "of": {"defect": "Cl on O's site", "site": ["O", "9e", 0.8659, 0, 0.5]}, "method": {"name": "HSE06 supercell at one k-point, with the atoms held where r²SCAN left them after a search in PBEsol, and corrected for its size", "program": "VASP 6.6.1, with our DFT code for the band gap and the permittivities, and pydefect 0.10.1 for the correction"}, "notes": ["Only the nearest neighbours are listed, so longer bonds may be left out.", "The remaining notes are on the crystal's structure and ground state.", "The gap in r²SCAN is typically 20 to 30% too narrow, by our tests."], "caution": "Some of these results are doubtful; see the notes after them.", "structure": {"cell": {"a": 9.638, "c": 8.128}, "sites": [["Ba", "3a", 0, 0, 0], ["Mg", "9d", 0.5488, 0, 0], ["C", "3b", 0, 0, 0.5], ["C", "9e", 0.4496, 0, 0.5], ["O", "9e", 0.5854, 0, 0.5], ["O", "9e", 0.8659, 0, 0.5], ["O", "18f", 0.0121, 0.2164, 0.2007]], "relaxed_in": "r²SCAN", "starting_structure": "a calculated one from the Alexandria database"}, "values": {"host_band_gap_eV": 6.81, "stable_charges": [1, 0, -1], "transition_levels": [{"charges": "+1/0", "above_valence_band_eV": 4.15, "below_conduction_band_eV": 2.66}, {"charges": "0/-1", "above_valence_band_eV": 4.27, "below_conduction_band_eV": 2.55}]}, "ground_state": {"method": "r²SCAN", "program": "our DFT code", "energy_above_hull_meV_per_atom": 36, "magnetic_order": "none"}, "notes_on_the_results": {"notes": ["Charges from +1 to −1 were calculated, in a supercell of 80 atoms whose images lie 9.6 Å apart. There, at one mean-value k-point, away from Γ, VASP relaxed 13 defect structures with PBEsol, and then, with r²SCAN, the best at each charge that the defect held. A relaxation stops, often at its first step in the second functional, once it is predicted to gain under 4 meV more in the first or 8 meV in the second, and that gain is counted. One that runs out of steps may have up to 50 meV left. The size correction (after Kumagai and Oba) uses a static permittivity of 8 to 20 by axis. Of three sites it is on the one that is lowest at a charge of +1, by 0.66 and 0.86 eV in PBEsol. Its other charges were started only there, and on another site its levels may differ.", "VASP then ran HSE06 on three of the defect's structures and on the perfect cell, with the atoms held. Those are the states that were stable in r²SCAN or might become so, and the hybrid hasn't tested any other charge. The valence-band top is the perfect cell's highest level, moved by r²SCAN's step from its k-point to the true top, and the gap of 6.8 eV is HSE06's by our DFT code.", "As the Fermi level rises through the gap, the defect's charge goes from +1 to 0, then −1. (+1/0) lies 4.15 eV above the valence-band top and 2.66 eV below the conduction-band bottom. (0/−1) lies 4.27 eV above the valence-band top and 2.55 eV below the conduction-band bottom.", "Counting from the valence-band top, the study from r²SCAN's energies, in the same gap, has (+1/0) at 3.94 eV; (0/−1) at 4.28 eV.", "At a charge of +1, it has 1 C at 1.80 Å and 2 Mg at 2.48 Å, where O had 1 C at 1.29 Å and 2 Mg at 2.15 Å. At a charge of 0, with one unpaired electron and 54% of the atoms' spin on one C, it has 1 C at 2.10 Å and 2 Mg at 2.36 Å, where O had 1 C at 1.29 Å and 2 Mg at 2.15 Å, and one C atom has moved 0.8 Å away from the defect's site. At a charge of −1, it has 2 Mg at 2.28 to 2.34 Å, 1 C at 2.51 Å and 1 O at 2.68 Å, where O had 1 C at 1.29 Å, 2 Mg at 2.15 Å and 1 O at 2.70 Å, and lies 0.4 Å off the site, and one C atom has moved 1.1 Å away from the defect's site.", "The charge 0 is stable by only 0.06 eV, which is within this method's error, so it may not be stable at all. HSE06 often makes so wide a gap too narrow, by a few tenths of an eV or, in the widest, by over 2 eV, so levels may lie further from one edge or both than is given, and one just inside the true gap may be missed."], "on_the_method": {"known_error": "Twenty donors' levels were 0.13 eV from measured ones on average, but the eight deeper than 0.1 eV were 0.3 off and the worst 1.2."}}, "run_times": {"this_property": ["Our DFT code, r²SCAN single point (20 atoms, 54 k-points): 11 s on 4 vCPUs (AMD EPYC).", "Our DFT code, HSE06 single point with band energies (20 atoms, 3×3×3 k-mesh, bands at 4 k-points): 45 s on 16 vCPUs (AMD EPYC).", "Our DFT code, r²SCAN single point with band energies (20 atoms, 100 k-points, bands at 4 k-points): 13 s on 4 vCPUs (AMD EPYC).", "Our DFT code, r²SCAN DFPT Γ-point phonons, permittivity and Born charges with their ground state (20 atoms, 54 k-points, further k-points of its own for the field's response): 33 s on 16 vCPUs (AMD EPYC).", "pydefect, finite-size charge corrections, 14 runs: 2 to 3 s each on 4 vCPUs, summing to 31 s.", "Its runs, timed or not, include those on the perfect crystal, and the semilocal search for the defect's structures."]}}